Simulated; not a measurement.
{"formula": "Mg8Pd2Ag", "space_group": "C2/m", "property": "optical response and colour of a metal", "method": {"name": "r²SCAN", "program": "dft", "known_error": "In our tests on 21 metals, its reflectance near 633 nm missed the measured one by 4 percentage points in the median, but by 19 to 28 in copper, TiN and AuAl₂, and in an earlier test by 38 in VN."}, "notes": ["The spectrum is that of independent particles, without local fields or spin–orbit coupling. The free electrons' damping isn't calculated, but taken as 0.1 eV. The transitions between bands are smeared by 0.1 eV, and their lifetimes, which would smooth peaks and dips, are left out.", "A reflectance is a flat surface's at normal incidence, and the colour is that of its mirror reflection in daylight. They and ε are means over polarisations. The film is free-standing and has that mean ε, and the sunlight is AM1.5G. The sphere is far smaller than the wavelength, and a value for a range is a mean over photon energy. The dip is the lowest clear local minimum from 390 to 750 nm, and its place is only rough.", "The lowest plasmon is taken as the first energy at which ε₁ rises through zero with an ε₂ under 2, or under 5 if that zero is sharp. The strongest peak of energy loss can lie far higher. Over 8 eV ε₁ often grazes zero, so the plasmon can be many eV wide, and another zero could have counted. Its energy hasn't been tested against measurement."], "values": {"unscreened_plasma_energy_of_free_electrons_eV": 6.4, "least_unscreened_plasma_energy_over_polarisations_eV": 5.62, "polarisation_of_plasmon_and_onset": "in the direction in which the crystal conducts best", "lowest_plasmon_eV": 11.46, "interband_onset_eV": null, "reflectance_percent": {"450 nm": 74, "550 nm": 74, "633 nm": 68, "650 nm": 67}, "permittivity_at_633_nm": {"ε1": -13, "ε2": 22}, "dip_in_reflectance": {"wavelength_nm": 710, "reflectance_percent": 65}, "interband_ε2": {"0.5 eV": 77, "0.75 eV": 31, "1 eV": 21, "1.25 eV": 18, "1.5 eV": 17, "2 eV": 21, "3 eV": 6.5, "5 eV": 2.3}, "plasmonic_quality_−ε1/ε2_at_633_nm": 0.59, "colour_CIELAB": {"L*": 88, "a*": -4, "b*": -1, "C*": 4}, "sunlight_absorbed_by_an_opaque_piece_percent": 24, "daylight_through_a_10_nm_film_percent": 21, "width_of_hyperbolic_range_eV": 0.0, "absorption_of_a_small_sphere_in_water_um2_per_um3": {"400 to 700 nm": 15, "700 to 1350 nm": 4.4}, "mean_interband_ε2_from_800_to_2500_nm": 27}, "structure": {"cell": {"a": 14.266, "b": 4.592, "c": 7.091, "beta": 117.04}, "sites": [["Mg", "4i", 0.1164, 0, 0.4524], ["Mg", "4i", 0.1768, 0, 0.9225], ["Mg", "4i", 0.3431, 0, 0.7795], ["Mg", "4i", 0.4626, 0, 0.2712], ["Pd", "4i", 0.2946, 0, 0.3485], ["Ag", "2a", 0, 0, 0]], "relaxed_in": "r²SCAN", "starting_structure": "a calculated one from the Alexandria database"}, "ground_state": {"method": "r²SCAN", "program": "dft", "energy_above_hull_meV_per_atom": 23, "magnetic_order": "none"}, "notes_on_the_results": {"notes": ["The free electrons' plasma energy is 6.40 eV (6.9 along b, 6.6 nearly perpendicular to the ab plane and 5.6 at 8° from a). The plasmon is given for light polarised in the direction in which the crystal conducts best. With the transitions between bands, the lowest plasmon lies at 11.46 eV, where that polarisation's ε₁ rises through zero and ε₂, with the free electrons' part, is 0.75.", "Up to 8 eV, the mean ε₂ of the transitions between bands has a local peak of 22 at 1.9 eV. For light polarised in the direction in which the crystal conducts best, the ε₂ of the transitions between bands is already over 1 at 0.3 eV, the lowest energy that is looked at, so no onset is given. A clear window, in which it stays under 1 just above the plasmon, is looked for only where the plasmon lies under 5 eV.", "At 633 nm, depending on the polarisation, the reflectance runs from 64 to 74%, a contrast of 9 points by the unrounded values.", "Between 0.5 and 5 eV, a small sphere of it in water absorbs with its most prominent peak at 4.92 eV, where its cross-section for each volume is 211 μm² per μm³ and ε is −3.0 + 2.3i for the polarisation that absorbs most. The sphere's plasmon needs ε₁ near −3.5 and a small ε₂."]}, "run_times": {"this_property": ["r²SCAN single point with independent-particle optics (11 atoms, 288 k-points, 144-point k-mesh for the optics, 141 bands, k·p interpolation between the k-points): 35 s on 16 vCPUs (AMD EPYC)."]}}